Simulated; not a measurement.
{"formula": "C10H6Br2Cl2CuI2N2", "space_group": "C2/c", "property": "relaxed structure and formation energy", "method": {"name": "r²SCAN+rVV10", "program": "dft", "known_error": "On molecular and organic crystals with hydrogen in our tests, none with a Hubbard U, it put 14 formation energies 0.1 eV per atom below their measured enthalpies, and made volumes 5% too small, on average. Its competing phases and elements may have used any of our builds. Put on one zero, their energies agreed within 0.13 meV per atom in nine of ten, but about one magnetic run in fifty ended in another state."}, "notes": ["The values with spin–orbit coupling rest on a further run, with no atom moved and the spins started along c. All the others leave it out.", "The hull is built from a list of measured and predicted phases of these elements, in the same method. Most of those were relaxed by a learned potential and then loosely by DFT, which in a few left the potential's cell as it was.", "In our tests the cohesive energies of 22 transition metals missed by 0.4 eV per atom on average, and a compound carries its elements' errors in proportion.", "The formation energy leaves out zero-point energy, which matters with so much hydrogen.", "The cohesive energy is relative to free atoms, and not to free molecules.", "An organic compound can lie far above the hull and still keep, since its bonds change only over high barriers.", "The groups are judged by their atoms' distances, and leave out bonds to metals.", "A label such as C1 counts that element's sites, in the structure's order.", "Our list of phases has no other structure of this formula, so none was compared.", "r²SCAN binds monovalent Cu in halides too weakly against divalent Cu and the metal, by 0.3 to 0.5 eV for each Cu atom in our tests against measurement. So it makes the real CuCl, CuBr and CuI unstable, and halides with less Cu too stable.", "Without a U, the gap in r²SCAN+rVV10 of a compound with moments on an open d shell can be several times too narrow.", "r²SCAN+rVV10 can choose the wrong magnetic order, or give one to a crystal that really has none."], "caution": "Some of these results are doubtful; see the notes after them.", "values": {"formation_energy_eV_per_atom": -0.014, "energy_above_hull_meV_per_atom": 307, "cohesive_energy_eV_per_atom": 4.55, "band_gap_eV": 1.13, "gap_is_direct": false, "least_direct_gap_eV": 1.24, "density_g_per_cm3": 2.93, "volume_Å3_per_atom": 15.9, "magnetic_order": "ferromagnetic", "kind_of_order_is_decided_in_this_method": false, "net_moment_μB_per_formula_unit": 1.0, "formation_energy_with_spin_orbit_eV_per_atom": -0.013, "band_gap_with_spin_orbit_eV": 1.08, "covalent_groups_of_non_metals_per_formula_unit": {"C5H3BrIN": 2}, "dimensions_of_bonding": 0, "is_polar": false, "nearest_neighbours_Å": {"C–H": 1.08, "C–N": 1.34, "C–C": 1.38, "C–Br": 1.88, "Cu–N": 2.0, "C–I": 2.09, "Cu–Cl": 2.26}, "neighbours": {"Cu": "2 N at 2.00 Å (161° apart) and 2 Cl at 2.26 Å [CuN₂Cl₂, with angles of 93, 94, 135 and 161°]", "C1 and C3": "1 H at 1.08 Å and 2 C at 1.38 to 1.39 Å (C–C–C 118 to 119°)", "C2": "1 N at 1.34 Å, 1 C at 1.39 Å (N–C–C 123°) and 1 Br at 1.88 Å", "C4": "2 C at 1.38 and 1.39 Å (120° apart) and 1 I at 2.09 Å", "C5": "1 H at 1.08 Å, 1 N at 1.35 Å and 1 C at 1.38 Å (N–C–C 122°)", "N": "2 C at 1.34 and 1.35 Å (118° apart) and 1 Cu at 2.00 Å", "H1, H2 and H3": "1 C at 1.08 Å", "I": "1 C at 2.09 Å", "Br": "1 C at 1.88 Å", "Cl": "1 Cu at 2.26 Å"}, "lowest_mixture_of_other_formulas": [{"formula": "C", "share_of_atoms": 0.4}, {"formula": "NH4Cl", "space_group": "P-43m", "share_of_atoms": 0.36, "formation_energy_eV_per_atom": -0.706, "structure_is_from": "the Materials Project"}, {"formula": "CuBr2", "space_group": "C2/m", "share_of_atoms": 0.09, "formation_energy_eV_per_atom": -0.422, "structure_is_from": "the Materials Project"}, {"formula": "I3Br", "space_group": "Pmmn", "share_of_atoms": 0.06, "formation_energy_eV_per_atom": -0.052, "structure_is_by_analogy": true}, {"formula": "I7Br", "space_group": "Cm", "share_of_atoms": 0.04, "formation_energy_eV_per_atom": -0.033, "structure_is_from": "our own calculations"}, {"formula": "CuCl2", "space_group": "C2/m", "share_of_atoms": 0.03, "formation_energy_eV_per_atom": -0.804, "structure_is_from": "the Materials Project"}, {"formula": "N2", "space_group": "P4_2/mnm", "share_of_atoms": 0.02, "formation_energy_eV_per_atom": -0.047, "structure_is_from": "the Materials Project"}], "energy_above_that_mixture_meV_per_atom": 307}, "structure": {"cell": {"a": 8.304, "b": 13.065, "c": 14.657, "beta": 90.04}, "sites": [["Cu", "4e", 0, 0.2153, 0.25], ["C", "8f", -0.0005, 0.2598, 0.5728], ["C", "8f", 0.0572, 0.3212, 0.4234], ["C", "8f", 0.0633, 0.3351, 0.517], ["C", "8f", 0.0701, 0.1745, 0.9678], ["C", "8f", 0.0773, 0.1679, 0.0619], ["N", "8f", 0.0125, 0.2403, 0.1159], ["H", "8f", 0.0055, 0.2682, 0.6461], ["H", "8f", 0.1188, 0.4028, 0.5455], ["H", "8f", 0.1349, 0.1048, 0.0968], ["I", "8f", 0.1531, 0.0539, 0.8868], ["Br", "8f", 0.1482, 0.421, 0.3466], ["Cl", "8f", 0.2507, 0.1491, 0.2599]], "relaxed_in": "r²SCAN+rVV10", "before_relaxation": {"source": "a measured one from the Crystallography Open Database", "space_group": "C2/c", "cell": {"a": 8.483, "b": 13.075, "c": 14.721, "beta": 90.35}, "sites": [["Cu", "4e", 0, 0.2144, 0.25], ["C", "8f", 0.0015, 0.2628, 0.5727], ["C", "8f", 0.0583, 0.3222, 0.4238], ["C", "8f", 0.0655, 0.3371, 0.5171], ["C", "8f", 0.0668, 0.1781, 0.9672], ["C", "8f", 0.074, 0.17, 0.0607], ["N", "8f", 0.0099, 0.2418, 0.1153], ["H", "8f", 0.0046, 0.2699, 0.6369], ["H", "8f", 0.113, 0.3967, 0.5421], ["H", "8f", 0.1253, 0.1127, 0.0873], ["I", "8f", 0.1512, 0.0585, 0.8863], ["Br", "8f", 0.1459, 0.4228, 0.347], ["Cl", "8f", 0.2456, 0.15, 0.259]]}}, "measured": ["Measured at 170 K: a = 8.483 Å, b = 13.075 Å, c = 14.721 Å and β = 90.35° (Puttreddy et al., CrystEngComm, 2018; COD 7230216). The relaxed volume is 2.6% smaller. In the measured cell, the relaxed fractional coordinates put every atom but H within 0.07 Å of its measured place, and every H within 0.20 Å. A measured place of H is often rough, above all where it was found with X-rays, which hardly see H and put it too near the atom that it is bonded to."], "notes_on_the_results": {"notes": ["DFT reaches this structure both by itself and after a learned potential has taken the relaxation's first steps. No distortion of lower symmetry was looked for, except any that an order of spins or orbitals brings, so the crystal may be unstable against one.", "Another state ties with parallel spins, which are shown by convention.", "The strongest bonds, judged by their lengths, form separate CuC₁₀N₂H₆I₂Br₂Cl₂ groups, and the shortest contact between those is H–Cl at 2.68 Å. Between atoms other than H it is I–Cl at 3.34 Å.", "The formation energy is relative to fcc Cu, graphite, N₂ molecules, H₂ molecules, solid I₂, solid Br₂ and Cl₂ molecules.", "The magnetic order is undecided, since the lowest states are too close to rank with confidence. The spins lie 7.7 Å or more apart and hardly couple, so they would be paramagnetic at all but the lowest temperatures.", "The gap depends on the order: in r²SCAN+rVV10 and on the same k-points, another state, with opposed spins and no net moment, has a gap that is 0.08 eV wider.", "The band gap runs from the top of the valence bands at the zone-boundary point k = (0, 1, 0) in the majority spin to the bottom of the conduction bands at Γ in the other. The least direct gap within one spin lies at Γ. Here k is in the reciprocal axes of the conventional cell."]}, "run_times": {"relaxation_and_ground_state": ["The learned potential PET-MAD, first guess at the structure, which DFT may not use (50 atoms): 22 s on 4 vCPUs (AMD EPYC).", "r²SCAN+rVV10 single point, 16 runs: from 10 s (50 atoms, 8 k-points, light settings) to 31 s (50 atoms, 16 k-points, spin-polarised) on 16 vCPUs, summing to 5.8 min.", "r²SCAN+rVV10 relaxation, 7 runs (spin-polarised): from 11 s (50 atoms, 16 k-points, 2 steps) to 3.1 min (100 atoms, 40 k-points, 2 steps) on 16 vCPUs, summing to 10 min.", "r²SCAN+rVV10 single point with band energies, 3 runs (50 atoms, spin-polarised): from 29 s (8 k-points, bands at 13 k-points) to 89 s (80 k-points, bands at 36 k-points) on 16 vCPUs, summing to 2.8 min.", "r²SCAN+rVV10+SOC single point with band energies (50 atoms, 8 k-points, bands at 13 k-points): 1.9 min on 16 vCPUs (Intel Xeon).", "Together these used 5.6 vCPU-hours."]}}